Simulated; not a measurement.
{"material": "amorphous Al₆₅Si₃₅ oxynitride with 50% N", "nominal_atomic_percent": {"Al": 27.78, "N": 28.63, "O": 28.63, "Si": 14.96}, "how_its_cells_were_made": "The learned potential PET-MAD-S 1.6 cooled 6 melts of about 101 atoms (starting temperature 3400 to 4200 K) at 75 to 93 K/ps, with its pressure corrected to DFT's, to 45% of their starting temperature, and then to 300 K in a few ps. VASP, in r²SCAN+rVV10 without spin, then relaxed each glass's atoms and volume at 0 K. Springs kept the hot anions from pairing. So fast a quench leaves more disorder than a real glass has, and the composition may really crystallise or unmix.", "cell": "Number 4 of 6. One cell's values scatter about the glass's.", "atoms_in_the_cell": {"Al": 27, "N": 29, "O": 29, "Si": 16}, "structure": {"method": "A learned potential's quench, last relaxed in r²SCAN+rVV10 by our DFT code.", "cubic_cell_side_angstrom": 10.323, "positions_angstrom": {"Al": [[5.79, 7.43, 5.36], [3.48, 0.37, 8.69], [2.49, 4.78, 10.26], [4.15, 1.16, 1.69], [7.37, 1.89, 2.72], [7.05, 4.26, 7.62], [2.21, 1.79, 6.79], [1.57, 7.54, 4.79], [3.89, 3.7, 8.02], [9.28, 0.36, 3.78], [8.26, 4.11, 4.15], [4.18, 8.35, 3.42], [2.46, 4.48, 5.05], [6.74, 10.22, 4.71], [5.49, 5.37, 10.17], [7.61, 7.65, 0.43], [7.46, 10.11, 8.94], [3.83, 8.58, 0.7], [3.78, 5.54, 2.8], [5.25, 3.01, 4.49], [0.78, 7.19, 7.51], [8.88, 9.16, 6.85], [1.2, 3.94, 2.48], [3.74, 7.92, 7.65], [8.88, 7.89, 4.62], [0.03, 2.4, 4.96], [6.49, 5.94, 3.15]], "N": [[1.46, 3.49, 9.34], [4.26, 9.63, 7.44], [5.43, 5.01, 1.76], [0.3, 2.57, 6.91], [9.79, 7.52, 6.21], [8.74, 2.32, 3.94], [1.5, 8.66, 1.15], [9.26, 0.29, 8.06], [7.66, 5.9, 7.27], [8.41, 9.62, 5.15], [3.13, 0.96, 5.34], [2.5, 3.9, 6.77], [7.5, 8.63, 7.9], [7.85, 2.7, 7.04], [7.27, 2.87, 1.24], [2.49, 0.75, 2.47], [5.2, 9.13, 4.84], [5.44, 2.13, 2.91], [3.41, 0.02, 0.17], [0.72, 0.74, 10.23], [9.19, 2.63, 9.43], [0.55, 0.67, 4.65], [0.57, 8.45, 8.84], [5.8, 1.24, 5.7], [3.99, 4.99, 9.27], [7.34, 0.1, 2.96], [9.27, 7.4, 1.19], [6.34, 6.92, 9.68], [0.22, 5.45, 7.59]], "O": [[3.93, 4.13, 4.19], [2.3, 7.49, 6.61], [8.88, 4.96, 0.33], [9.85, 9.93, 2.28], [3.18, 7.89, 9.44], [9.27, 4.9, 5.29], [6.35, 1.05, 8.5], [1.75, 0.33, 7.85], [0.3, 5.39, 2.43], [3.61, 1.95, 8.01], [6.53, 4.3, 4.39], [6.81, 4.18, 9.38], [4.94, 6.67, 3.97], [4.53, 2.54, 0.61], [2.68, 4.55, 1.73], [3.75, 7.34, 1.96], [8.15, 5.35, 2.78], [0.08, 7.82, 3.64], [2.53, 8.91, 4.09], [0.38, 2.83, 1.46], [4.97, 9.57, 1.98], [1.4, 6.17, 10.17], [6.74, 7.76, 2.05], [7.33, 7.04, 4.57], [1.23, 3.49, 4.2], [5.5, 3.46, 7.16], [5.3, 7.08, 7.06], [2.33, 6.07, 4.24], [7.24, 9.5, 0.33]], "Si": [[1.54, 7.72, 10.03], [9.21, 2.06, 7.8], [0.49, 10.17, 8.78], [6.76, 7.15, 8.06], [8.07, 3.59, 10.29], [5.6, 3.27, 1.59], [1.87, 0.08, 1.02], [4.45, 0.03, 5.92], [1.05, 3.99, 7.73], [2.1, 0.34, 4.11], [6.63, 9.4, 1.9], [0.42, 2.46, 10.23], [9.32, 5.76, 1.66], [0.01, 8.43, 2.04], [6.34, 1.94, 7.15], [9.23, 5.85, 6.59]]}}, "density": {"method": "The volume that VASP's r²SCAN+rVV10 gave after the learned potential's quench.", "known_error": "It was 4% from the measured density (root mean square) in 45 oxide glasses and dense films.", "g_per_cm3": 3.09}, "thermal_conductivity": {"method": "Calculated by the harmonic theory of Allen and Feldman, in r²SCAN+rVV10 without spin, by our plane-wave PAW DFT code. That relaxed the cell's atoms again at its volume, to 0.003 eV/Å, and found its force constants by perturbation theory, at 500 eV and Γ. They were interpolated to 4×4×4 wavevectors, with the long-ranged forces of the Born charges. A mode's diffusivity sums its couplings to the others by the heat flux, and we gave that sum's delta function a Gaussian's standard deviation of 1.6 meV, which is four spacings of the lower half of the modes. The modes have Bose–Einstein statistics, and the structure is frozen at every temperature. Anharmonicity, the long free paths of sound waves, any electrons' heat and a film's interfaces are left out.", "known_error": "It usually reads low, and it failed its check on films. For about 55 bulk oxide glasses at room temperature, it gave a median 0.8 of the measured value, and 0.65 to 1.1 for eight in ten. About a quarter of those were measured as diffusivities, which we multiplied by our own heat capacities. For 19 oxide and nitride films the median was 0.8 too, but that range was 0.5 to 1.6, and it predicted the changes between one laboratory's films no better than assuming none. In–Zn and In–Ga–Zn oxides read 0.45 to 0.75, and no oxide of Hf or Zr could be checked. Other temperatures are nearly unchecked, and the cold values can be much lower still, as Si₃N₄'s was at 100 K.", "cautions": ["Some of these results are doubtful; see the notes after them."], "at_300_k_w_per_m_k": 1.4, "along_x_y_and_z_at_300_k_w_per_m_k": [1.45, 1.38, 1.36], "by_temperature_w_per_m_k": {"100 K": 0.529, "150 K": 0.846, "200 K": 1.09, "250 K": 1.27, "300 K": 1.4, "400 K": 1.57, "500 K": 1.68, "600 K": 1.74}, "notes_on_the_results": {"cautions": ["In this cell, halving or doubling the Gaussian changes the value at 100 K by 13%."]}}, "dielectric_response": {"method": "Perturbation theory in r²SCAN+rVV10 by our DFT code, on a shifted 2×2×2 mesh, with the ions' part from the harmonic modes at Γ. One soft mode can dominate that part in a cell.", "known_error": "These weren't themselves checked against measurements. In 356 oxide cells both constants were a median 2% above those of a method in VASP, whose static constant erred by about 25% against measured oxides. That one was 1.6 to 1.8 times too high for five of nine films with much La or Zr, and only 0.4 to 0.6 of the four highest measured constants, those of Nb₂O₅, SrTa₂O₆, LaLuO₃ and a bismuth borate.", "electronic_dielectric_constant": 3.48, "static_dielectric_constant": 9.36, "mean_born_charges_e": {"Al": 2.79, "N": -2.33, "O": -1.98, "Si": 3.11}}, "run_times": ["r²SCAN+rVV10 relaxation, perturbation theory with a field and Allen–Feldman sums in our DFT code (101 atoms): 344 s on 16 vCPUs (AMD EPYC)."]}